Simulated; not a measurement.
{"formula": "MgTiO3", "space_group": "R3c", "property": "surface energy and band edges", "of": {"face": "(1 0 -1 1)", "terminations": ["half a plane of O, with O at 0.46 Å and Ti at 0.89 Å beneath it as cut", "half a plane of O, with Mg at 0.31 Å, O at 0.63 Å and Ti at 1.20 Å beneath it as cut"]}, "method": {"name": "r²SCAN on a slab", "program": "dft"}, "notes": ["The cut leaves half of one plane on each side, and a face that ends in a whole plane can have very different values.", "The cut breaks 12.3 Mg–O (2.05 to 2.14 Å) and 12.3 Ti–O (1.85 to 2.14 Å) bonds per nm², for the two new faces together.", "The slab's two sides differ, so its energy and stress are their means, and any pair of numbers is in the order of the terminations.", "The slab is bare and stoichiometric. A learned potential (PET-OMat) chose its cut.", "The remaining notes are on the crystal's structure and ground state.", "In a wide-gap oxide of Ti, V, Nb, Ta, Mo or W, the gap in r²SCAN is typically 0 to 15% below the measured edge of absorption, by our tests."], "caution": "Some of these results are doubtful; see the notes after them.", "structure": {"cell": {"a": 5.069, "c": 13.743}, "sites": [["Mg", "6a", 0, 0, 0], ["Ti", "6a", 0, 0, 0.2141], ["O", "18b", 0.0425, 0.3465, 0.2734]], "relaxed_in": "r²SCAN", "starting_structure": "a calculated one from the Materials Cloud three-dimensional crystals database, as copied in the data set Massive Atomic Diversity", "slab": {"atoms": 100, "thickness_A": 20.9, "surface_cell": {"a": 5.44, "b": 9.0, "gamma": 94.5}}}, "values": {"mean_surface_energy_J_per_m2": null, "ionisation_energy_eV": null, "electron_affinity_eV": null}, "ground_state": {"method": "r²SCAN", "program": "dft", "energy_above_hull_meV_per_atom": 21, "magnetic_order": "none"}, "notes_on_the_results": {"notes": ["As cut, the slab has an electric field inside, from a polar cut or from charge that passes between its sides, and it wasn't relaxed. Another termination of this face needn't have one. Such a field tilts a slab's levels, and makes its energy depend on its thickness. So its figures are unreliable, and none is given as a value.", "The remaining notes are on the crystal's structure and ground state.", "The crystal lies 21 meV per atom above another structure of this formula, a measured one (COD 9003758) in space group R-3."], "on_the_method": {"known_error": "None applies, since it gives no value."}}, "run_times": {"this_property": ["The learned potential PET-OMat, screening and relaxations of candidate slabs, 5 runs (at most 128 atoms): from 77 s (1 face) to 8.7 min (13 faces) on 16 vCPUs (AMD EPYC), summing to 15 min.", "r²SCAN relaxation in a fixed cell, 4 runs (9 k-points, cell with vacuum): from 97 s (50 atoms, 6 steps) to 4.1 min (70 atoms, 8 steps) on 16 vCPUs (AMD EPYC), summing to 10 min.", "r²SCAN single point, 19 runs: from 23 s (10 atoms, 1,815 k-points) to 42 min (120 atoms, 49 k-points, cell with vacuum) on 16 vCPUs (AMD EPYC), summing to 97 min.", "r²SCAN single point, 8 runs: from 6 s (10 atoms, 96 k-points) to 59 s (50 atoms, 6 k-points, cell with vacuum) on 4 vCPUs (AMD EPYC), summing to 3.4 min.", "r²SCAN single point with band energies, 2 runs (70 atoms, 12 k-points, bands at 29 k-points, cell with vacuum): 3.3 to 4.1 min each on 16 vCPUs (AMD EPYC).", "r²SCAN single point with band energies (10 atoms, 4×4×4 k-mesh, bands at 1 k-point): 4 s on 4 vCPUs (AMD EPYC).", "HSE06 single point with band energies (10 atoms, 4×4×4 k-mesh, bands at 4 k-points): 13 s on 16 vCPUs (AMD EPYC).", "HSE06 single point, 2 runs (50 atoms, 6 k-points, cell with vacuum): 6.5 to 7.0 min each on 16 vCPUs (AMD EPYC).", "Together these used 38 vCPU-hours.", "These runs were for 7 cuts of its faces together."]}}